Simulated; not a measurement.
{"material": "amorphous Ti₀.₈Mg₀.₂O₁.₅₄N₀.₁₇ on 4H-SiC", "family": "amorphous insulators on GaN and silicon carbide", "design": {"channel": "4H-SiC", "host": "Ti", "guest": "Mg", "share": 0.2, "nitrogen": 0.1}, "what": "one periodic stack of amorphous Ti₀.₈Mg₀.₂O₁.₅₄N₀.₁₇ and 4H-SiC(0001), with two interfaces", "formula": "Mg8Ti32C120H24N8O72Si120", "method": "Quenched from the melt with the learned potential PET-MAD, and partly relaxed in r²SCAN with the channel's inner planes held. The barriers use this stack's line-up, HSE06 edges for the channel, and dielectric-dependent PBE0 edges for the vibrating glass. The channel is two mirrored halves, whose backs are capped with hydrogen and face each other across a gap.", "check_against_measurements": {"summary": "Barriers for holes were compared with 18 photoemission values from three groups, mostly of simple oxides on GaN. A change of insulator within one group's values was 0.63 eV off, against 1.03 eV for predicting no change, but among the metal oxides alone it was hardly better than predicting no change. Barriers for electrons failed the same check (1.6 eV off, no better than no change), and oxynitrides, the interface's own dipole and the other properties are unchecked.", "properties": {"barrier for holes": {"bar": "missed, with an error in a change of 0.63 eV, where 0.5 was allowed and predicting no change gives 1.03", "least_change_taken_as_resolved": "0.65 eV"}}, "failed": {"barrier for electrons": "an error in a change of 1.63 eV, against a bar of 0.50 and 1.60 for predicting no change"}}, "known_limit": "Against 12 measured cases on GaN and SiC, ten of this method's conduction edges were within about 0.8 eV, as often high as low. MgO's was about 3 eV too low, and that of an oxide of Al and Ti 1.5 eV too high. So a change in the barrier for electrons between insulators was no better than predicting none.", "caveats": ["By our own rule, a cell is partly crystallised if its cations' strongest Bragg peak is over half a perfect crystal's. Glassy ones have 0.15 to 0.4 of it, and some lie between.", "The hybrid's gaps of these glasses can miss those of real films by about 2 eV either way. Silica's is 9.9 eV against a measured 8.9 (Afanas'ev and Stesmans, 2000), and MgO's barriers on GaN are 2.3 eV for holes and 0.1 for electrons, against a measured 1.2 and 2.8 (Supardan and colleagues, 2019)."], "quench_ps": 13.8, "partly_crystallised": false, "strongest_bragg_peak_of_the_cations": 0.297, "barriers_ev": {"electrons": -0.534, "holes": 1.503}, "r2scan_gap_at_one_k_point_ev": 1.675, "largest_force_left_ev_angstrom": 0.117, "structure_from_learned_potential": {"lattice_angstrom": [[9.228, 5.328, 0.0], [-9.228, 5.328, 0.0], [0.0, 0.0, 45.04]], "sites_fractional": [["Si", 0.9975, 0.5013, 0.6081], ["Si", 0.1649, 0.833, 0.6089], ["Si", 0.994, 0.0016, 0.6103], ["Si", 0.1598, 0.3337, 0.609], ["Si", 0.3291, 0.6666, 0.6082], ["Si", 0.3291, 0.1652, 0.6082], ["Si", 0.4968, 0.5, 0.6082], ["Si", 0.6662, 0.8343, 0.6087], ["Si", 0.501, 0.0046, 0.6087], ["Si", 0.6664, 0.3348, 0.6096], ["Si", 0.8285, 0.6648, 0.6091], ["Si", 0.8308, 0.1689, 0.608], ["C", 0.1635, 0.6669, 0.594], ["C", 0.3312, 0.9993, 0.5947], ["C", 0.1623, 0.1668, 0.5954], ["C", 0.3296, 0.4992, 0.5951], ["C", 0.4986, 0.8342, 0.5955], ["C", 0.4983, 0.333, 0.5953], ["C", 0.6644, 0.6673, 0.5944], ["C", 0.8301, 0.0015, 0.5945], ["C", 0.6661, 0.1698, 0.5941], ["C", 0.8312, 0.501, 0.5947], ["C", 0.9971, 0.8344, 0.5963], ["C", 0.9961, 0.3347, 0.594], ["Si", 0.166, 0.6667, 0.5524], ["Si", 0.3329, 0.9996, 0.5527], ["Si", 0.1655, 0.1665, 0.5531], ["Si", 0.3325, 0.4996, 0.5528], ["Si", 0.5, 0.8336, 0.553], ["Si", 0.5, 0.3332, 0.5529], ["Si", 0.6665, 0.6669, 0.5526], ["Si", 0.8328, 0.0003, 0.5527], ["Si", 0.6668, 0.1675, 0.5525], ["Si", 0.8329, 0.5001, 0.5527], ["Si", 0.9994, 0.8336, 0.5534], ["Si", 0.9992, 0.3336, 0.5524], ["C", 0.1667, 0.5, 0.5387], ["C", 0.3333, 0.8333, 0.5387], ["C", 0.1667, 1.0, 0.5387], ["C", 0.3333, 0.3333, 0.5387], ["C", 0.5, 0.6667, 0.5387], ["C", 0.5, 0.1667, 0.5387], ["C", 0.6667, 0.5, 0.5387], ["C", 0.8333, 0.8333, 0.5387], ["C", 0.6667, 1.0, 0.5387], ["C", 0.8333, 0.3333, 0.5387], ["C", 0.0, 0.6667, 0.5387], ["C", 0.0, 0.1667, 0.5387], ["Si", 0.1667, 0.5, 0.4966], ["Si", 0.3333, 0.8333, 0.4966], ["Si", 0.1667, 1.0, 0.4966], ["Si", 0.3333, 0.3333, 0.4966], ["Si", 0.5, 0.6667, 0.4966], ["Si", 0.5, 0.1667, 0.4966], ["Si", 0.6667, 0.5, 0.4966], ["Si", 0.8333, 0.8333, 0.4966], ["Si", 0.6667, 1.0, 0.4966], ["Si", 0.8333, 0.3333, 0.4966], ["Si", 0.0, 0.6667, 0.4966], ["Si", 0.0, 0.1667, 0.4966], ["C", 0.1667, 0.6667, 0.4826], ["C", 0.3333, 0.0, 0.4826], ["C", 0.1667, 0.1667, 0.4826], ["C", 0.3333, 0.5, 0.4826], ["C", 0.5, 0.8333, 0.4826], ["C", 0.5, 0.3333, 0.4826], ["C", 0.6667, 0.6667, 0.4826], ["C", 0.8333, 0.0, 0.4826], ["C", 0.6667, 0.1667, 0.4826], ["C", 0.8333, 0.5, 0.4826], ["C", 0.0, 0.8333, 0.4826], ["C", 0.0, 0.3333, 0.4826], ["Si", 0.1667, 0.6667, 0.4407], ["Si", 0.3333, 0.0, 0.4407], ["Si", 0.1667, 0.1667, 0.4407], ["Si", 0.3333, 0.5, 0.4407], ["Si", 0.5, 0.8333, 0.4407], ["Si", 0.5, 0.3333, 0.4407], ["Si", 0.6667, 0.6667, 0.4407], ["Si", 0.8333, 0.0, 0.4407], ["Si", 0.6667, 0.1667, 0.4407], ["Si", 0.8333, 0.5, 0.4407], ["Si", 0.0, 0.8333, 0.4407], ["Si", 0.0, 0.3333, 0.4407], ["C", 1.0, 0.5, 0.4269], ["C", 0.1667, 0.8333, 0.4269], ["C", 0.0, 0.0, 0.4269], ["C", 0.1667, 0.3333, 0.4269], ["C", 0.3333, 0.6667, 0.4269], ["C", 0.3333, 0.1667, 0.4269], ["C", 0.5, 0.5, 0.4269], ["C", 0.6667, 0.8333, 0.4269], ["C", 0.5, 1.0, 0.4269], ["C", 0.6667, 0.3333, 0.4269], ["C", 0.8333, 0.6667, 0.4269], ["C", 0.8333, 0.1667, 0.4269], ["Si", 1.0, 0.5, 0.3848], ["Si", 0.1667, 0.8333, 0.3848], ["Si", 0.0, 0.0, 0.3848], ["Si", 0.1667, 0.3333, 0.3848], ["Si", 0.3333, 0.6667, 0.3848], ["Si", 0.3333, 0.1667, 0.3848], ["Si", 0.5, 0.5, 0.3848], ["Si", 0.6667, 0.8333, 0.3848], ["Si", 0.5, 1.0, 0.3848], ["Si", 0.6667, 0.3333, 0.3848], ["Si", 0.8333, 0.6667, 0.3848], ["Si", 0.8333, 0.1667, 0.3848], ["C", 0.1667, 0.6667, 0.3708], ["C", 0.3333, 0.0, 0.3708], ["C", 0.1667, 0.1667, 0.3708], ["C", 0.3333, 0.5, 0.3708], ["C", 0.5, 0.8333, 0.3708], ["C", 0.5, 0.3333, 0.3708], ["C", 0.6667, 0.6667, 0.3708], ["C", 0.8333, 0.0, 0.3708], ["C", 0.6667, 0.1667, 0.3708], ["C", 0.8333, 0.5, 0.3708], ["C", 0.0, 0.8333, 0.3708], ["C", 0.0, 0.3333, 0.3708], ["H", 0.1667, 0.6667, 0.3471], ["H", 0.3333, 0.0, 0.3471], ["H", 0.1667, 0.1667, 0.3471], ["H", 0.3333, 0.5, 0.3471], ["H", 0.5, 0.8333, 0.3471], ["H", 0.5, 0.3333, 0.3471], ["H", 0.6667, 0.6667, 0.3471], ["H", 0.8333, 0.0, 0.3471], ["H", 0.6667, 0.1667, 0.3471], ["H", 0.8333, 0.5, 0.3471], ["H", 0.0, 0.8333, 0.3471], ["H", 0.0, 0.3333, 0.3471], ["Si", 0.997, 0.4971, 0.9998], ["Si", 0.167, 0.8335, 0.0007], ["Si", 0.9989, 0.9977, 0.0001], ["Si", 0.1694, 0.3324, 0.9989], ["Si", 0.3312, 0.6675, 0.0001], ["Si", 0.3315, 0.1639, 0.0008], ["Si", 0.4968, 0.4963, 0.9992], ["Si", 0.666, 0.8324, 0.9997], ["Si", 0.5005, 0.998, 0.9999], ["Si", 0.6657, 0.3326, 0.0001], ["Si", 0.8307, 0.6668, 0.9995], ["Si", 0.8303, 0.1649, 0.9991], ["C", 0.1636, 0.6651, 0.014], ["C", 0.334, 0.999, 0.0144], ["C", 0.165, 0.165, 0.0137], ["C", 0.3327, 0.5002, 0.0134], ["C", 0.4998, 0.8318, 0.0139], ["C", 0.4982, 0.3315, 0.014], ["C", 0.6633, 0.6645, 0.0135], ["C", 0.8329, 0.9995, 0.0134], ["C", 0.6658, 0.166, 0.0141], ["C", 0.8321, 0.5001, 0.0136], ["C", 0.9989, 0.8318, 0.0139], ["C", 0.0001, 0.3307, 0.013], ["Si", 0.1659, 0.6663, 0.0559], ["Si", 0.3337, 1.0, 0.0561], ["Si", 0.1661, 0.1665, 0.0558], ["Si", 0.3334, 0.5002, 0.0556], ["Si", 0.5001, 0.833, 0.0558], ["Si", 0.4998, 0.3331, 0.0559], ["Si", 0.6657, 0.6661, 0.0556], ["Si", 0.8333, 0.0002, 0.0556], ["Si", 0.6665, 0.1666, 0.0558], ["Si", 0.8332, 0.5002, 0.0557], ["Si", 0.9997, 0.8329, 0.0559], ["Si", 0.0001, 0.3327, 0.0554], ["C", 0.1667, 0.5, 0.0698], ["C", 0.3333, 0.8333, 0.0698], ["C", 0.1667, 1.0, 0.0698], ["C", 0.3333, 0.3333, 0.0698], ["C", 0.5, 0.6667, 0.0698], ["C", 0.5, 0.1667, 0.0698], ["C", 0.6667, 0.5, 0.0698], ["C", 0.8333, 0.8333, 0.0698], ["C", 0.6667, 1.0, 0.0698], ["C", 0.8333, 0.3333, 0.0698], ["C", 0.0, 0.6667, 0.0698], ["C", 0.0, 0.1667, 0.0698], ["Si", 0.1667, 0.5, 0.1118], ["Si", 0.3333, 0.8333, 0.1118], ["Si", 0.1667, 1.0, 0.1118], ["Si", 0.3333, 0.3333, 0.1118], ["Si", 0.5, 0.6667, 0.1118], ["Si", 0.5, 0.1667, 0.1118], ["Si", 0.6667, 0.5, 0.1118], ["Si", 0.8333, 0.8333, 0.1118], ["Si", 0.6667, 1.0, 0.1118], ["Si", 0.8333, 0.3333, 0.1118], ["Si", 0.0, 0.6667, 0.1118], ["Si", 0.0, 0.1667, 0.1118], ["C", 0.1667, 0.6667, 0.1258], ["C", 0.3333, 0.0, 0.1258], ["C", 0.1667, 0.1667, 0.1258], ["C", 0.3333, 0.5, 0.1258], ["C", 0.5, 0.8333, 0.1258], ["C", 0.5, 0.3333, 0.1258], ["C", 0.6667, 0.6667, 0.1258], ["C", 0.8333, 0.0, 0.1258], ["C", 0.6667, 0.1667, 0.1258], ["C", 0.8333, 0.5, 0.1258], ["C", 0.0, 0.8333, 0.1258], ["C", 0.0, 0.3333, 0.1258], ["Si", 0.1667, 0.6667, 0.1677], ["Si", 0.3333, 0.0, 0.1677], ["Si", 0.1667, 0.1667, 0.1677], ["Si", 0.3333, 0.5, 0.1677], ["Si", 0.5, 0.8333, 0.1677], ["Si", 0.5, 0.3333, 0.1677], ["Si", 0.6667, 0.6667, 0.1677], ["Si", 0.8333, 0.0, 0.1677], ["Si", 0.6667, 0.1667, 0.1677], ["Si", 0.8333, 0.5, 0.1677], ["Si", 0.0, 0.8333, 0.1677], ["Si", 0.0, 0.3333, 0.1677], ["C", 1.0, 0.5, 0.1816], ["C", 0.1667, 0.8333, 0.1816], ["C", 0.0, 0.0, 0.1816], ["C", 0.1667, 0.3333, 0.1816], ["C", 0.3333, 0.6667, 0.1816], ["C", 0.3333, 0.1667, 0.1816], ["C", 0.5, 0.5, 0.1816], ["C", 0.6667, 0.8333, 0.1816], ["C", 0.5, 1.0, 0.1816], ["C", 0.6667, 0.3333, 0.1816], ["C", 0.8333, 0.6667, 0.1816], ["C", 0.8333, 0.1667, 0.1816], ["Si", 1.0, 0.5, 0.2236], ["Si", 0.1667, 0.8333, 0.2236], ["Si", 0.0, 0.0, 0.2236], ["Si", 0.1667, 0.3333, 0.2236], ["Si", 0.3333, 0.6667, 0.2236], ["Si", 0.3333, 0.1667, 0.2236], ["Si", 0.5, 0.5, 0.2236], ["Si", 0.6667, 0.8333, 0.2236], ["Si", 0.5, 1.0, 0.2236], ["Si", 0.6667, 0.3333, 0.2236], ["Si", 0.8333, 0.6667, 0.2236], ["Si", 0.8333, 0.1667, 0.2236], ["C", 0.1667, 0.6667, 0.2376], ["C", 0.3333, 0.0, 0.2376], ["C", 0.1667, 0.1667, 0.2376], ["C", 0.3333, 0.5, 0.2376], ["C", 0.5, 0.8333, 0.2376], ["C", 0.5, 0.3333, 0.2376], ["C", 0.6667, 0.6667, 0.2376], ["C", 0.8333, 0.0, 0.2376], ["C", 0.6667, 0.1667, 0.2376], ["C", 0.8333, 0.5, 0.2376], ["C", 0.0, 0.8333, 0.2376], ["C", 0.0, 0.3333, 0.2376], ["H", 0.1667, 0.6667, 0.2614], ["H", 0.3333, 0.0, 0.2614], ["H", 0.1667, 0.1667, 0.2614], ["H", 0.3333, 0.5, 0.2614], ["H", 0.5, 0.8333, 0.2614], ["H", 0.5, 0.3333, 0.2614], ["H", 0.6667, 0.6667, 0.2614], ["H", 0.8333, 0.0, 0.2614], ["H", 0.6667, 0.1667, 0.2614], ["H", 0.8333, 0.5, 0.2614], ["H", 0.0, 0.8333, 0.2614], ["H", 0.0, 0.3333, 0.2614], ["Ti", 0.5865, 0.9452, 0.7785], ["Ti", 0.9213, 0.4715, 0.7923], ["O", 0.4731, 0.1307, 0.8659], ["N", 0.6497, 0.1317, 0.7611], ["O", 0.5041, 0.5103, 0.6445], ["O", 0.0005, 0.9843, 0.9633], ["O", 0.3213, 0.273, 0.8579], ["O", 0.8322, 0.7407, 0.7513], ["O", 0.1924, 0.3429, 0.9626], ["O", 0.9911, 0.1737, 0.6953], ["O", 0.6662, 0.3351, 0.9637], ["Ti", 0.6522, 0.9976, 0.9332], ["O", 0.5595, 0.4028, 0.8051], ["Ti", 0.618, 0.2372, 0.7902], ["O", 0.7497, 0.9613, 0.7947], ["O", 0.4917, 0.4794, 0.9626], ["Ti", 0.4568, 0.4255, 0.8375], ["O", 0.832, 0.1731, 0.6452], ["O", 0.0008, 0.643, 0.6973], ["O", 0.0035, 0.833, 0.9177], ["O", 0.8367, 0.7776, 0.8497], ["O", 0.009, 0.6791, 0.8655], ["Ti", 0.0008, 0.3343, 0.6718], ["O", 0.276, 0.6036, 0.7461], ["O", 0.5181, 0.0516, 0.8107], ["Ti", 0.3733, 0.9548, 0.8399], ["O", 0.4401, 0.2139, 0.7659], ["Mg", 0.671, 0.5025, 0.9386], ["Ti", 0.9443, 0.0389, 0.7885], ["O", 0.6712, 0.1726, 0.9159], ["Ti", 0.4242, 0.7438, 0.7228], ["Ti", 0.1832, 0.6837, 0.6678], ["Ti", 0.151, 0.3947, 0.7781], ["O", 0.9998, 0.5055, 0.6453], ["O", 0.1563, 0.0034, 0.7088], ["Ti", 0.0044, 0.7979, 0.8323], ["O", 0.6993, 0.674, 0.9114], ["O", 0.3032, 0.2671, 0.6992], ["Mg", 0.4977, 0.1668, 0.9411], ["Ti", 0.1576, 0.9962, 0.9374], ["N", 0.8227, 0.3359, 0.692], ["N", 0.501, 0.988, 0.9619], ["O", 0.7655, 0.4239, 0.766], ["O", 0.4872, 0.8435, 0.9143], ["O", 0.2018, 0.9653, 0.8571], ["O", 0.7948, 0.3252, 0.8143], ["Mg", 0.1633, 0.493, 0.9394], ["O", 0.4242, 0.7681, 0.7985], ["O", 0.9726, 0.0025, 0.6462], ["O", 0.3132, 0.6666, 0.6443], ["O", 0.0969, 0.712, 0.7528], ["Ti", 0.0048, 0.6581, 0.9032], ["O", 0.1356, 0.494, 0.6925], ["Mg", 0.6416, 0.3159, 0.8851], ["O", 0.1681, 0.8215, 0.6454], ["Ti", 0.8268, 0.9856, 0.6734], ["Ti", 0.2496, 0.7553, 0.7796], ["O", 0.5207, 0.0286, 0.6443], ["O", 0.6308, 0.4734, 0.8621], ["O", 0.5974, 0.8203, 0.7458], ["Ti", 0.3434, 0.3555, 0.9329], ["O", 0.1329, 0.3345, 0.6446], ["O", 0.0182, 0.9477, 0.8093], ["O", 0.5579, 0.5385, 0.755], ["Ti", 0.8172, 0.5065, 0.677], ["O", 0.1814, 0.849, 0.9642], ["O", 0.8152, 0.1623, 0.9627], ["O", 0.0311, 0.2336, 0.798], ["O", 0.3952, 0.8854, 0.7526], ["N", 0.3368, 0.449, 0.8041], ["N", 0.6979, 0.5591, 0.6981], ["O", 0.1478, 0.5583, 0.8002], ["O", 0.9919, 0.4824, 0.9636], ["O", 0.3038, 0.7809, 0.6987], ["O", 0.3848, 0.8123, 0.8571], ["O", 0.6794, 0.8322, 0.6456], ["Ti", 0.6745, 0.6578, 0.8699], ["O", 0.8079, 0.6458, 0.6456], ["Ti", 0.0914, 0.5623, 0.7282], ["O", 0.7976, 0.9657, 0.9159], ["O", 0.9135, 0.6358, 0.8068], ["Ti", 0.6518, 0.1576, 0.6729], ["Mg", 0.7356, 0.5823, 0.7813], ["O", 0.3164, 0.6737, 0.964], ["Ti", 0.3279, 0.6507, 0.8865], ["N", 0.1912, 0.6722, 0.9112], ["Mg", 0.0055, 0.8047, 0.7245], ["Ti", 0.3167, 0.1248, 0.6833], ["Ti", 0.6772, 0.6976, 0.7293], ["Ti", 0.6379, 0.6455, 0.6692], ["O", 0.2332, 0.312, 0.7519], ["O", 0.4888, 0.1382, 0.6973], ["N", 0.4954, 0.6176, 0.8518], ["Ti", 0.419, 0.3751, 0.772], ["O", 0.8168, 0.6721, 0.9635], ["O", 0.6894, 0.0279, 0.691], ["O", 0.5121, 0.6673, 0.6989], ["O", 0.4903, 0.3226, 0.9157], ["O", 0.6797, 0.3381, 0.646], ["Ti", 0.8516, 0.3302, 0.935], ["Mg", 0.7987, 0.2925, 0.736], ["Ti", 0.3058, 0.1224, 0.8799], ["O", 0.2173, 0.8454, 0.8104], ["O", 0.3299, 0.4949, 0.913], ["Ti", 0.3346, 0.8327, 0.9378], ["O", 0.6809, 0.8456, 0.9631], ["N", 0.9995, 0.4085, 0.7546], ["Ti", 0.344, 0.6107, 0.8251], ["O", 0.3142, 0.9944, 0.9178], ["O", 0.2171, 0.5374, 0.858], ["O", 0.321, 0.1552, 0.6442], ["O", 0.3243, 0.1587, 0.9642], ["O", 0.2019, 0.1569, 0.9141], ["Mg", 0.4563, 0.0792, 0.7388], ["O", 0.8238, 0.4784, 0.9119], ["Ti", 0.1255, 0.1631, 0.7207], ["O", 0.9923, 0.3474, 0.9155], ["O", 0.9999, 0.0456, 0.7501], ["O", 0.8055, 0.8418, 0.6974], ["Ti", 0.8208, 0.8341, 0.9352]]}, "structure_after_r2scan": {"lattice_angstrom": [[9.228, 5.328, 0.0], [-9.228, 5.328, 0.0], [0.0, 0.0, 45.04]], "sites_fractional": [["Si", 0.9996, 0.5009, 0.6079], ["Si", 0.1672, 0.8325, 0.6088], ["Si", 0.9967, 0.0012, 0.6097], ["Si", 0.1622, 0.3331, 0.6085], ["Si", 0.3311, 0.6661, 0.608], ["Si", 0.3311, 0.165, 0.6082], ["Si", 0.499, 0.5001, 0.6082], ["Si", 0.6681, 0.8335, 0.6084], ["Si", 0.5028, 0.0041, 0.6086], ["Si", 0.6684, 0.3341, 0.6094], ["Si", 0.8308, 0.6643, 0.6086], ["Si", 0.8327, 0.1676, 0.6077], ["C", 0.1654, 0.6666, 0.5939], ["C", 0.333, 0.9993, 0.5948], ["C", 0.1648, 0.1666, 0.5952], ["C", 0.3317, 0.499, 0.595], ["C", 0.5003, 0.8338, 0.5955], ["C", 0.4999, 0.3328, 0.5955], ["C", 0.6662, 0.6668, 0.5942], ["C", 0.832, 0.0007, 0.5943], ["C", 0.6678, 0.169, 0.5941], ["C", 0.8332, 0.5004, 0.5946], ["C", 0.9993, 0.8339, 0.5962], ["C", 0.9979, 0.3342, 0.594], ["Si", 0.1662, 0.6665, 0.5524], ["Si", 0.3332, 0.9995, 0.5528], ["Si", 0.166, 0.1665, 0.553], ["Si", 0.3329, 0.4995, 0.5528], ["Si", 0.5002, 0.8335, 0.553], ["Si", 0.5002, 0.3331, 0.553], ["Si", 0.6667, 0.6668, 0.5525], ["Si", 0.833, 0.0, 0.5526], ["Si", 0.667, 0.1673, 0.5525], ["Si", 0.8332, 0.4998, 0.5527], ["Si", 0.9998, 0.8335, 0.5533], ["Si", 0.9993, 0.3335, 0.5524], ["C", 0.1667, 0.5, 0.5387], ["C", 0.3333, 0.8333, 0.5387], ["C", 0.1667, 1.0, 0.5387], ["C", 0.3333, 0.3333, 0.5387], ["C", 0.5, 0.6667, 0.5387], ["C", 0.5, 0.1667, 0.5387], ["C", 0.6667, 0.5, 0.5387], ["C", 0.8333, 0.8333, 0.5387], ["C", 0.6667, 1.0, 0.5387], ["C", 0.8333, 0.3333, 0.5387], ["C", 0.0, 0.6667, 0.5387], ["C", 0.0, 0.1667, 0.5387], ["Si", 0.1667, 0.5, 0.4966], ["Si", 0.3333, 0.8333, 0.4966], ["Si", 0.1667, 1.0, 0.4966], ["Si", 0.3333, 0.3333, 0.4966], ["Si", 0.5, 0.6667, 0.4966], ["Si", 0.5, 0.1667, 0.4966], ["Si", 0.6667, 0.5, 0.4966], ["Si", 0.8333, 0.8333, 0.4966], ["Si", 0.6667, 1.0, 0.4966], ["Si", 0.8333, 0.3333, 0.4966], ["Si", 0.0, 0.6667, 0.4966], ["Si", 0.0, 0.1667, 0.4966], ["C", 0.1667, 0.6667, 0.4826], ["C", 0.3333, 0.0, 0.4826], ["C", 0.1667, 0.1667, 0.4826], ["C", 0.3333, 0.5, 0.4826], ["C", 0.5, 0.8333, 0.4826], ["C", 0.5, 0.3333, 0.4826], ["C", 0.6667, 0.6667, 0.4826], ["C", 0.8333, 0.0, 0.4826], ["C", 0.6667, 0.1667, 0.4826], ["C", 0.8333, 0.5, 0.4826], ["C", 0.0, 0.8333, 0.4826], ["C", 0.0, 0.3333, 0.4826], ["Si", 0.1667, 0.6667, 0.4407], ["Si", 0.3333, 0.0, 0.4407], ["Si", 0.1667, 0.1667, 0.4407], ["Si", 0.3333, 0.5, 0.4407], ["Si", 0.5, 0.8333, 0.4407], ["Si", 0.5, 0.3333, 0.4407], ["Si", 0.6667, 0.6667, 0.4407], ["Si", 0.8333, 0.0, 0.4407], ["Si", 0.6667, 0.1667, 0.4407], ["Si", 0.8333, 0.5, 0.4407], ["Si", 0.0, 0.8333, 0.4407], ["Si", 0.0, 0.3333, 0.4407], ["C", 1.0, 0.5, 0.4269], ["C", 0.1667, 0.8333, 0.4269], ["C", 0.0, 0.0, 0.4269], ["C", 0.1667, 0.3333, 0.4269], ["C", 0.3333, 0.6667, 0.4269], ["C", 0.3333, 0.1667, 0.4269], ["C", 0.5, 0.5, 0.4269], ["C", 0.6667, 0.8333, 0.4269], ["C", 0.5, 1.0, 0.4269], ["C", 0.6667, 0.3333, 0.4269], ["C", 0.8333, 0.6667, 0.4269], ["C", 0.8333, 0.1667, 0.4269], ["Si", 1.0, 0.5, 0.3848], ["Si", 0.1667, 0.8333, 0.3848], ["Si", 0.0, 0.0, 0.3848], ["Si", 0.1667, 0.3333, 0.3848], ["Si", 0.3333, 0.6667, 0.3848], ["Si", 0.3333, 0.1667, 0.3848], ["Si", 0.5, 0.5, 0.3848], ["Si", 0.6667, 0.8333, 0.3848], ["Si", 0.5, 1.0, 0.3848], ["Si", 0.6667, 0.3333, 0.3848], ["Si", 0.8333, 0.6667, 0.3848], ["Si", 0.8333, 0.1667, 0.3848], ["C", 0.1667, 0.6667, 0.3708], ["C", 0.3333, 0.0, 0.3708], ["C", 0.1667, 0.1667, 0.3708], ["C", 0.3333, 0.5, 0.3708], ["C", 0.5, 0.8333, 0.3708], ["C", 0.5, 0.3333, 0.3708], ["C", 0.6667, 0.6667, 0.3708], ["C", 0.8333, 0.0, 0.3708], ["C", 0.6667, 0.1667, 0.3708], ["C", 0.8333, 0.5, 0.3708], ["C", 0.0, 0.8333, 0.3708], ["C", 0.0, 0.3333, 0.3708], ["H", 0.1667, 0.6667, 0.3471], ["H", 0.3333, 0.0, 0.3471], ["H", 0.1667, 0.1667, 0.3471], ["H", 0.3333, 0.5, 0.3471], ["H", 0.5, 0.8333, 0.3471], ["H", 0.5, 0.3333, 0.3471], ["H", 0.6667, 0.6667, 0.3471], ["H", 0.8333, 0.0, 0.3471], ["H", 0.6667, 0.1667, 0.3471], ["H", 0.8333, 0.5, 0.3471], ["H", 0.0, 0.8333, 0.3471], ["H", 0.0, 0.3333, 0.3471], ["Si", 0.9994, 0.4981, 1.0], ["Si", 0.1689, 0.8342, 0.0007], ["Si", 0.0008, 0.9981, 1.0], ["Si", 0.1714, 0.3331, 0.9989], ["Si", 0.3331, 0.6679, 0.0004], ["Si", 0.3334, 0.1649, 0.0008], ["Si", 0.4993, 0.4972, 0.9992], ["Si", 0.6682, 0.833, 0.9998], ["Si", 0.5025, 0.9988, 0.0002], ["Si", 0.6682, 0.3335, 0.0001], ["Si", 0.8326, 0.6672, 0.9996], ["Si", 0.8324, 0.1655, 0.9994], ["C", 0.1655, 0.6658, 0.014], ["C", 0.3355, 0.9999, 0.0144], ["C", 0.1666, 0.1655, 0.0136], ["C", 0.3348, 0.5008, 0.0133], ["C", 0.5018, 0.8321, 0.0139], ["C", 0.5003, 0.3323, 0.0139], ["C", 0.6652, 0.6651, 0.0134], ["C", 0.8348, 0.0, 0.0134], ["C", 0.668, 0.167, 0.0141], ["C", 0.8342, 0.5009, 0.0136], ["C", 0.0006, 0.8324, 0.0138], ["C", 0.002, 0.3314, 0.0129], ["Si", 0.166, 0.6664, 0.0559], ["Si", 0.334, 0.0002, 0.0561], ["Si", 0.1663, 0.1664, 0.0557], ["Si", 0.3337, 0.5002, 0.0556], ["Si", 0.5004, 0.8329, 0.0559], ["Si", 0.5001, 0.3331, 0.0558], ["Si", 0.6658, 0.6661, 0.0556], ["Si", 0.8337, 0.0002, 0.0556], ["Si", 0.6667, 0.1667, 0.0558], ["Si", 0.8335, 0.5003, 0.0557], ["Si", 1.0, 0.8329, 0.0558], ["Si", 0.0004, 0.3326, 0.0554], ["C", 0.1667, 0.5, 0.0698], ["C", 0.3333, 0.8333, 0.0698], ["C", 0.1667, 1.0, 0.0698], ["C", 0.3333, 0.3333, 0.0698], ["C", 0.5, 0.6667, 0.0698], ["C", 0.5, 0.1667, 0.0698], ["C", 0.6667, 0.5, 0.0698], ["C", 0.8333, 0.8333, 0.0698], ["C", 0.6667, 1.0, 0.0698], ["C", 0.8333, 0.3333, 0.0698], ["C", 0.0, 0.6667, 0.0698], ["C", 0.0, 0.1667, 0.0698], ["Si", 0.1667, 0.5, 0.1118], ["Si", 0.3333, 0.8333, 0.1118], ["Si", 0.1667, 1.0, 0.1118], ["Si", 0.3333, 0.3333, 0.1118], ["Si", 0.5, 0.6667, 0.1118], ["Si", 0.5, 0.1667, 0.1118], ["Si", 0.6667, 0.5, 0.1118], ["Si", 0.8333, 0.8333, 0.1118], ["Si", 0.6667, 1.0, 0.1118], ["Si", 0.8333, 0.3333, 0.1118], ["Si", 0.0, 0.6667, 0.1118], ["Si", 0.0, 0.1667, 0.1118], ["C", 0.1667, 0.6667, 0.1258], ["C", 0.3333, 0.0, 0.1258], ["C", 0.1667, 0.1667, 0.1258], ["C", 0.3333, 0.5, 0.1258], ["C", 0.5, 0.8333, 0.1258], ["C", 0.5, 0.3333, 0.1258], ["C", 0.6667, 0.6667, 0.1258], ["C", 0.8333, 0.0, 0.1258], ["C", 0.6667, 0.1667, 0.1258], ["C", 0.8333, 0.5, 0.1258], ["C", 0.0, 0.8333, 0.1258], ["C", 0.0, 0.3333, 0.1258], ["Si", 0.1667, 0.6667, 0.1677], ["Si", 0.3333, 0.0, 0.1677], ["Si", 0.1667, 0.1667, 0.1677], ["Si", 0.3333, 0.5, 0.1677], ["Si", 0.5, 0.8333, 0.1677], ["Si", 0.5, 0.3333, 0.1677], ["Si", 0.6667, 0.6667, 0.1677], ["Si", 0.8333, 0.0, 0.1677], ["Si", 0.6667, 0.1667, 0.1677], ["Si", 0.8333, 0.5, 0.1677], ["Si", 0.0, 0.8333, 0.1677], ["Si", 0.0, 0.3333, 0.1677], ["C", 1.0, 0.5, 0.1816], ["C", 0.1667, 0.8333, 0.1816], ["C", 0.0, 0.0, 0.1816], ["C", 0.1667, 0.3333, 0.1816], ["C", 0.3333, 0.6667, 0.1816], ["C", 0.3333, 0.1667, 0.1816], ["C", 0.5, 0.5, 0.1816], ["C", 0.6667, 0.8333, 0.1816], ["C", 0.5, 1.0, 0.1816], ["C", 0.6667, 0.3333, 0.1816], ["C", 0.8333, 0.6667, 0.1816], ["C", 0.8333, 0.1667, 0.1816], ["Si", 1.0, 0.5, 0.2236], ["Si", 0.1667, 0.8333, 0.2236], ["Si", 0.0, 0.0, 0.2236], ["Si", 0.1667, 0.3333, 0.2236], ["Si", 0.3333, 0.6667, 0.2236], ["Si", 0.3333, 0.1667, 0.2236], ["Si", 0.5, 0.5, 0.2236], ["Si", 0.6667, 0.8333, 0.2236], ["Si", 0.5, 1.0, 0.2236], ["Si", 0.6667, 0.3333, 0.2236], ["Si", 0.8333, 0.6667, 0.2236], ["Si", 0.8333, 0.1667, 0.2236], ["C", 0.1667, 0.6667, 0.2376], ["C", 0.3333, 0.0, 0.2376], ["C", 0.1667, 0.1667, 0.2376], ["C", 0.3333, 0.5, 0.2376], ["C", 0.5, 0.8333, 0.2376], ["C", 0.5, 0.3333, 0.2376], ["C", 0.6667, 0.6667, 0.2376], ["C", 0.8333, 0.0, 0.2376], ["C", 0.6667, 0.1667, 0.2376], ["C", 0.8333, 0.5, 0.2376], ["C", 0.0, 0.8333, 0.2376], ["C", 0.0, 0.3333, 0.2376], ["H", 0.1667, 0.6667, 0.2614], ["H", 0.3333, 0.0, 0.2614], ["H", 0.1667, 0.1667, 0.2614], ["H", 0.3333, 0.5, 0.2614], ["H", 0.5, 0.8333, 0.2614], ["H", 0.5, 0.3333, 0.2614], ["H", 0.6667, 0.6667, 0.2614], ["H", 0.8333, 0.0, 0.2614], ["H", 0.6667, 0.1667, 0.2614], ["H", 0.8333, 0.5, 0.2614], ["H", 0.0, 0.8333, 0.2614], ["H", 0.0, 0.3333, 0.2614], ["Ti", 0.6108, 0.9494, 0.7784], ["Ti", 0.949, 0.4819, 0.7917], ["O", 0.4894, 0.137, 0.8668], ["N", 0.6743, 0.1378, 0.7612], ["O", 0.5091, 0.5115, 0.6446], ["O", 0.0045, 0.9854, 0.963], ["O", 0.3406, 0.279, 0.8568], ["O", 0.8553, 0.7453, 0.7501], ["O", 0.1961, 0.3436, 0.9625], ["O", 0.9988, 0.1728, 0.6954], ["O", 0.6708, 0.3364, 0.9636], ["Ti", 0.6613, 0.9998, 0.9338], ["O", 0.5853, 0.4093, 0.8048], ["Ti", 0.6448, 0.2446, 0.7907], ["O", 0.7716, 0.967, 0.7959], ["O", 0.4965, 0.481, 0.9624], ["Ti", 0.4808, 0.4296, 0.8368], ["O", 0.835, 0.1701, 0.645], ["O", 0.0143, 0.6403, 0.6975], ["O", 0.011, 0.8365, 0.9175], ["O", 0.8573, 0.784, 0.8485], ["O", 0.0249, 0.6842, 0.8657], ["Ti", 0.0069, 0.3307, 0.6715], ["O", 0.304, 0.6114, 0.7457], ["O", 0.5421, 0.0635, 0.8113], ["Ti", 0.396, 0.9662, 0.8408], ["O", 0.4665, 0.2226, 0.7657], ["Mg", 0.6765, 0.5039, 0.9389], ["Ti", 0.967, 0.0493, 0.7902], ["O", 0.6795, 0.1739, 0.9163], ["Ti", 0.4463, 0.7542, 0.7224], ["Ti", 0.187, 0.682, 0.6676], ["Ti", 0.1749, 0.3993, 0.7789], ["O", 0.0033, 0.5053, 0.6453], ["O", 0.1631, 0.0067, 0.7086], ["Ti", 0.0273, 0.8055, 0.8324], ["O", 0.7116, 0.677, 0.911], ["O", 0.3118, 0.2704, 0.6993], ["Mg", 0.5038, 0.1693, 0.9414], ["Ti", 0.1648, 0.9991, 0.9374], ["N", 0.8286, 0.3322, 0.6915], ["N", 0.5047, 0.9902, 0.9621], ["O", 0.793, 0.432, 0.7655], ["O", 0.4934, 0.8456, 0.915], ["O", 0.2207, 0.972, 0.8573], ["O", 0.823, 0.3345, 0.8136], ["Mg", 0.1696, 0.4956, 0.9397], ["O", 0.4488, 0.7763, 0.7987], ["O", 0.9777, 0.0033, 0.6457], ["O", 0.3154, 0.6636, 0.6441], ["O", 0.1198, 0.7155, 0.753], ["Ti", 0.0131, 0.6616, 0.9035], ["O", 0.1421, 0.4889, 0.6922], ["Mg", 0.6542, 0.3192, 0.8863], ["O", 0.1713, 0.8192, 0.6454], ["Ti", 0.833, 0.9845, 0.6726], ["Ti", 0.2737, 0.7636, 0.7802], ["O", 0.5227, 0.0272, 0.6442], ["O", 0.653, 0.4776, 0.8618], ["O", 0.621, 0.8289, 0.746], ["Ti", 0.3471, 0.3567, 0.9333], ["O", 0.1371, 0.3324, 0.6442], ["O", 0.0447, 0.9562, 0.809], ["O", 0.5811, 0.5444, 0.7547], ["Ti", 0.8259, 0.5029, 0.6764], ["O", 0.1855, 0.8498, 0.9641], ["O", 0.8196, 0.1628, 0.9628], ["O", 0.0557, 0.2432, 0.7998], ["O", 0.4178, 0.8938, 0.7527], ["N", 0.3628, 0.4571, 0.8042], ["N", 0.7087, 0.5588, 0.6976], ["O", 0.1731, 0.5667, 0.7997], ["O", 0.9973, 0.4847, 0.9637], ["O", 0.3087, 0.7726, 0.6995], ["O", 0.4079, 0.8243, 0.8579], ["O", 0.6846, 0.8318, 0.6453], ["Ti", 0.6975, 0.662, 0.8695], ["O", 0.8127, 0.6457, 0.6452], ["Ti", 0.1215, 0.5696, 0.7281], ["O", 0.8033, 0.9668, 0.916], ["O", 0.9392, 0.6455, 0.8062], ["Ti", 0.6567, 0.1547, 0.6724], ["Mg", 0.7597, 0.5884, 0.7807], ["O", 0.3206, 0.6755, 0.9641], ["Ti", 0.3393, 0.662, 0.8879], ["N", 0.1985, 0.6758, 0.9112], ["Mg", 0.0273, 0.8017, 0.7243], ["Ti", 0.3256, 0.1281, 0.6834], ["Ti", 0.6994, 0.7055, 0.7288], ["Ti", 0.6477, 0.645, 0.6686], ["O", 0.2562, 0.3176, 0.7525], ["O", 0.4955, 0.1383, 0.6973], ["N", 0.522, 0.6235, 0.8507], ["Ti", 0.4426, 0.3811, 0.7715], ["O", 0.8208, 0.6731, 0.9635], ["O", 0.6919, 0.0227, 0.6905], ["O", 0.5297, 0.6745, 0.6991], ["O", 0.4963, 0.3232, 0.9152], ["O", 0.6847, 0.3368, 0.646], ["Ti", 0.8593, 0.3326, 0.9357], ["Mg", 0.8244, 0.2994, 0.736], ["Ti", 0.321, 0.1305, 0.8804], ["O", 0.2427, 0.8551, 0.8107], ["O", 0.3361, 0.4972, 0.9134], ["Ti", 0.3433, 0.8384, 0.9394], ["O", 0.6844, 0.8465, 0.9631], ["N", 0.0269, 0.4139, 0.7543], ["Ti", 0.3715, 0.6188, 0.8256], ["O", 0.3225, 0.9972, 0.918], ["O", 0.2418, 0.551, 0.8576], ["O", 0.3241, 0.1545, 0.6443], ["O", 0.3282, 0.161, 0.964], ["O", 0.2096, 0.1603, 0.9135], ["Mg", 0.4812, 0.0887, 0.7391], ["O", 0.8324, 0.482, 0.9123], ["Ti", 0.135, 0.1655, 0.7209], ["O", 0.9987, 0.3497, 0.9156], ["O", 0.0131, 0.0574, 0.7513], ["O", 0.8175, 0.8435, 0.6965], ["Ti", 0.8274, 0.8357, 0.936]]}, "definitions": "The barrier for holes is the channel's valence edge less the insulator's, and that for electrons is the insulator's conduction edge less the channel's. By our own rule, the glass's valence edge passes over one filled level for every 20 anions, which in oxides usually puts it 0.2 to 0.7 eV under the highest, and with nitrogen can put it further. Its conduction edge passes over up to as many empty levels that are spread over fewer than ten atoms.", "run_times": ["r²SCAN and HSE06 on the channel's crystal (8 atoms): 8 s on 16 vCPUs (Intel Xeon).", "melt, quench and vibrations of the glass with PET-MAD, 6 runs (109 atoms): 1,900 to 3,151 s each on 4 vCPUs (AMD EPYC).", "r²SCAN relaxation of the glass in the DFT code, 6 runs (109 atoms): 133 to 521 s each on 16 vCPUs (AMD EPYC, Intel Xeon).", "levels of the glass in the DFT code, once with HSE06 and twice with dielectric-dependent PBE0, 6 runs (109 atoms): 459 to 839 s each on 16 vCPUs (AMD EPYC, Intel Xeon).", "melt and quench of the insulator on the channel with PET-MAD, 10 runs (288 atoms): 642 to 1,975 s each on 16 vCPUs (AMD EPYC, Intel Xeon).", "r²SCAN relaxation of the stack in the DFT code, 10 runs (384 atoms): 192 to 685 s each on 16 vCPUs (AMD EPYC, Intel Xeon)."]}